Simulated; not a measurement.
{"formula": "W2CrIr9", "space_group": "P4/mmm", "property": "Mössbauer parameters", "of": {"nucleus": "193Ir"}, "method": {"name": "r²SCAN", "program": "dft", "known_error": "These runs use the DFT code's usual PAW data, as the ground state did."}, "notes": ["The hyperfine field rests on the calculated magnetic order, leaves out its orbital and dipolar parts, which can be as large, and isn't given as a value. It has hardly been tested at this nucleus, and may be several times off.", "Spin–orbit coupling is left out, which can move the gradients at and beside W and Ir. In our tests it moved some heavy elements' by next to nothing, and Bi's in Bi₂Se₃ by over half.", "The gradients are those of the magnetic state, whose order, uneven filling of the orbitals or slight distortion can give a site a gradient or an asymmetry that the structure's symmetry forbids.", "The remaining notes are on the crystal's structure and ground state.", "r²SCAN puts the magnetic metals Cr, Fe and Co too low in energy beside many of their compounds, so one that has been made can seem unstable, most of all where that element is among its competing phases.", "r²SCAN can give a metal moments that are too large, or that the real one lacks, and can choose the wrong order."], "caution": "Some of these results are doubtful; see the notes after them.", "structure": {"cell": {"a": 3.86, "c": 11.545}, "sites": [["W", "2g", 0, 0, 0.3273], ["Cr", "1a", 0, 0, 0], ["Ir", "1c", 0.5, 0.5, 0], ["Ir", "2e", 0, 0.5, 0.5], ["Ir", "2h", 0.5, 0.5, 0.3341], ["Ir", "4i", 0, 0.5, 0.1687]], "relaxed_in": "r²SCAN", "starting_structure": "a calculated one from the Alexandria database"}, "values": {"sites": {"Ir1": {"isomer_shift_mm_per_s": 0.29, "quadrupole_splitting_mm_per_s": -0.45, "Vzz_1e21_V_per_m2": -2.94, "asymmetry": 0, "Vzz_axis": "along c", "contact_hyperfine_field_T": null}, "Ir2": {"isomer_shift_mm_per_s": 0.36, "quadrupole_splitting_mm_per_s": -0.21, "contact_hyperfine_field_T": null}, "Ir3": {"isomer_shift_mm_per_s": 0.51, "quadrupole_splitting_mm_per_s": -0.07, "contact_hyperfine_field_T": null}, "Ir4": {"isomer_shift_mm_per_s": 0.53, "quadrupole_splitting_mm_per_s": -0.15, "contact_hyperfine_field_T": null}}, "mean_isomer_shift_mm_per_s": 0.46}, "ground_state": {"method": "r²SCAN", "program": "dft", "energy_above_hull_meV_per_atom": 16, "magnetic_order": "ferromagnetic"}, "notes_on_the_results": {"notes": ["The parameters are for atoms at rest. Velocities are for the γ ray of 73 keV. The splitting has the sign of eQVzz, for the ground level's tabulated quadrupole moment Q of +751 mb (Stone, IAEA, INDC(NDS)-0833, 2021). A site's number counts its element's sites in the structure's order.", "At Ir1, a coarser mesh of k-points changes the quadrupole splitting by 0.03 mm/s.", "At Ir1 the calculation gives a contact hyperfine field of −45.0 T, counted as positive along the crystal's net spin moment.", "At Ir2, a coarser mesh of k-points changes the quadrupole splitting by 0.06 mm/s.", "So its gradient, in 10²¹ V/m², isn't given as a value: Vzz = −1.19 at right angles to c and η = 0.96.", "At Ir2 the calculation gives a contact hyperfine field of −2.2 T, counted as positive along the crystal's net spin moment.", "At Ir3, a coarser mesh of k-points changes the quadrupole splitting by 0.03 mm/s.", "So its gradient, in 10²¹ V/m², isn't given as a value: Vzz = −0.43 along c and η = 0.", "At Ir3 the calculation gives a contact hyperfine field of −7.9 T, counted as positive along the crystal's net spin moment.", "At Ir4, a coarser mesh of k-points changes the quadrupole splitting by 0.04 mm/s.", "So its gradient, in 10²¹ V/m², isn't given as a value: Vzz = −0.87 at right angles to c and η = 0.71.", "At Ir4 the calculation gives a contact hyperfine field of −29.5 T, counted as positive along the crystal's net spin moment.", "By Löwdin's projections in the DFT code, Ir1's d orbitals hold 7.92 electrons, and dxy + dx²−y² − (dxz + dyz)/2 − dz² is +0.06, with z along the axis of Vzz; Ir2's d orbitals hold 7.89 electrons, and dxy + dx²−y² − (dxz + dyz)/2 − dz² is +0.02, with z along the axis of Vzz; Ir4's d orbitals hold 7.87 electrons, and dxy + dx²−y² − (dxz + dyz)/2 − dz² is +0.02, with z along the axis of Vzz. These counts move charge from anions to cations, so they compare only between sites with like neighbours, and to about 0.03 electron. A positive imbalance makes Vzz more positive, but uneven p orbitals, which aren't counted, often outweigh it.", "The isomer shift is against Ir metal, from the density at the nucleus by a straight line that is fitted to the measured shifts of 7 sites. So few sites make the known error itself unsure, and five of them are complex ions, which we calculated in salts of our own choice."]}, "run_times": {"this_property": ["r²SCAN single point with electric field gradients (12 atoms, 1,152 k-points, spin-polarised): 81 s on 16 vCPUs (Intel Xeon).", "r²SCAN single point with electric field gradients on a coarser k-mesh as a check (12 atoms, 486 k-points, spin-polarised): 77 s on 4 vCPUs (Intel Xeon).", "r²SCAN single point (12 atoms, 648 k-points, spin-polarised): 19 s on 16 vCPUs (AMD EPYC).", "Together these used 32 vCPU-minutes."]}}